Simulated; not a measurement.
{"formula": "PuO2(SeO3)", "space_group": "P2_1/m", "property": "relaxed structure and formation energy", "method": {"name": "r²SCAN+rVV10", "program": "dft", "known_error": "On compounds of Pa to Cm in our tests, with or without rVV10, it missed over 50 measured formation enthalpies by 0.07 to 0.08 eV per atom and 147 volumes by 2.2% on average."}, "notes": ["The values with spin–orbit coupling rest on a further run, with no atom moved and the spins started along c. All the others leave it out. With Pa to Cm we haven't tested the coupling's effect on the formation energy against measurement, and it can differ much between functionals and between programs.", "The hull is built from a list of measured and predicted phases of these elements, in the same method. Most of those were relaxed by a learned potential and then loosely by DFT, which in a few left the potential's cell as it was.", "In our tests the cohesive energies of Th to Cm missed by up to 1 eV per atom.", "The density takes Pu's mass number as 244.", "A label such as O1 counts that element's sites, in the structure's order.", "Our list of phases has no other structure of this formula, so none was compared.", "A partly filled 5f shell has several states in r²SCAN, and a calculation can end in one that is up to 0.1 eV per atom above the lowest, with another gap and another ranking of the magnetic orders.", "The moments on plutonium are the spins alone, without the orbital moment, which opposes the spin and is usually as large or larger. The real moments on plutonium, and their order, may be quite different, or they may vanish.", "Plutonium has no stable isotope, so this crystal is radioactive.", "r²SCAN+rVV10 can choose the wrong magnetic order, or give one to a crystal that really has none."], "caution": "Some of these results are doubtful; see the notes after them.", "structure": {"cell": {"a": 4.245, "b": 9.157, "c": 5.276, "beta": 88.74}, "sites": [["Pu", "2a", 0, 0, 0], ["Se", "2e", 0.4277, 0.25, 0.6755], ["O", "2e", 1.0427, 0.25, 0.7809], ["O", "4f", -0.0193, 0.0943, 0.2862], ["O", "4f", 0.517, 0.1028, 0.8597]], "relaxed_in": "r²SCAN+rVV10", "before_relaxation": {"source": "a guess, made by putting other elements into another crystal's structure, and relaxing or resizing it with learned potentials", "space_group": "P2_1/m", "cell": {"a": 4.239, "b": 9.319, "c": 5.627, "beta": 96.94}, "sites": [["Pu", "2a", 0, 0, 0], ["Se", "2e", 0.3734, 0.25, 0.7036], ["O", "2e", 0.9959, 0.25, 0.7898], ["O", "4f", 0.0474, 0.0879, 0.2781], ["O", "4f", 0.4861, 0.1061, 0.8831]]}}, "values": {"formation_energy_eV_per_atom": -1.959, "energy_above_hull_meV_per_atom": 0, "cohesive_energy_eV_per_atom": 4.91, "band_gap_eV": 1.38, "gap_is_direct": false, "least_direct_gap_eV": 1.44, "density_g_per_cm3": 6.53, "volume_Å3_per_atom": 14.65, "magnetic_order": "ferromagnetic", "kind_of_order_is_decided_in_this_method": false, "net_moment_μB_per_formula_unit": 2.0, "formation_energy_with_spin_orbit_eV_per_atom": -1.997, "band_gap_with_spin_orbit_eV": 1.35, "dimensions_of_bonding": 2, "is_polar": false, "nearest_neighbours_Å": {"Se–O": 1.71, "Pu–O": 1.74}, "neighbours": {"Pu": "8 O (2 at 1.74 and 6 at 2.39 to 2.57 Å, the nearest two 180° apart) [distorted PuO₈ hexagonal bipyramid]", "Se": "3 O at 1.71 Å [SeO₃ trigonal pyramid]", "O1": "1 Se at 1.71 Å and 2 Pu at 2.57 Å", "O2": "1 Pu at 1.74 Å", "O3": "1 Se at 1.71 Å and 2 Pu at 2.39 and 2.49 Å"}, "lowest_mixture_of_other_formulas": [{"formula": "Pu(SeO3)(SeO4)", "space_group": "P2_1/c", "share_of_atoms": 0.714, "formation_energy_eV_per_atom": -1.615, "structure_is_by_analogy": true}, {"formula": "PuO2", "space_group": "Fm-3m", "share_of_atoms": 0.214, "formation_energy_eV_per_atom": -3.627, "structure_is_from": "the Materials Project"}, {"formula": "O2", "space_group": "C2/m", "share_of_atoms": 0.071, "formation_energy_eV_per_atom": -0.068, "structure_is_from": "the Materials Project"}], "energy_above_that_mixture_meV_per_atom": -24}, "notes_on_the_results": {"notes": ["DFT reaches this structure both by itself and after a learned potential has taken the relaxation's first steps. No distortion of lower symmetry was looked for, except any that an order of spins or orbitals brings, so the crystal may be unstable against one.", "Through its 8 O, Pu shares edges with 2 Pu and 2 Se, and corners with 2 Pu and 2 Se. Through its 3 O, Se shares edges with 2 Pu, and corners with 2 Pu.", "The strongest bonds, judged by their lengths, form layers, and the shortest contact between those is O–O at 2.85 Å.", "The formation energy is relative to distorted δ-Pu (not its usual form, antiferromagnetic in r²SCAN+rVV10, unlike the real metal), trigonal Se and O₂ molecules.", "The magnetic order is undecided, since the lowest states are too close to rank with confidence.", "The gap depends on the order: in r²SCAN+rVV10 and on the same k-points, another state, with opposed spins and no net moment, has a gap that is 0.09 eV wider.", "The band gap is indirect, from the zone-boundary point k = (0.5, 0, 0.5) to Γ. Both edges of the gap belong to the majority spin. The least direct gap within one spin lies at the zone-boundary point k = (0, 0, 0.5). r²SCAN puts the filled 5f levels of plutonium too high and the empty ones too low, so the real gap may be much wider than r²SCAN's, as it was by 1.5 to 2 eV in our tests of three dioxides. Here k is in the reciprocal axes of the conventional cell."]}, "run_times": {"relaxation_and_ground_state": ["The learned potential PET-OMat, first guess at the structure, which DFT may not use (14 atoms): 10 s on 4 vCPUs (Intel Xeon).", "r²SCAN+rVV10 single point, 6 runs (14 atoms): from 44 s (48 k-points, light settings) to 5.0 min (48 k-points, spin-polarised) on 4 vCPUs (AMD EPYC), summing to 17 min.", "r²SCAN+rVV10 single point, 41 runs (spin-polarised): from 24 s (14 atoms, 48 k-points, light settings) to 8.4 min (56 atoms, 16 k-points, light settings) on 16 vCPUs (AMD EPYC), summing to 66 min.", "r²SCAN+rVV10 relaxation, 11 runs (spin-polarised): from 45 s (14 atoms, 36 k-points, 2 steps) to 7.0 min (14 atoms, 40 k-points, 25 steps) on 16 vCPUs (AMD EPYC), summing to 41 min.", "r²SCAN+rVV10 single point with band energies, 4 runs (14 atoms, spin-polarised): from 41 s (36 k-points, bands at 15 k-points) to 3.3 min (192 k-points, bands at 10 k-points) on 16 vCPUs (AMD EPYC), summing to 10 min.", "r²SCAN+rVV10+SOC single point with band energies (14 atoms, 36 k-points, bands at 15 k-points): 6.4 min on 16 vCPUs (AMD EPYC).", "Together these used 34 vCPU-hours."]}}